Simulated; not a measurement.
{"formula": "AsPO5", "space_group": "P2_12_12_1", "property": "phonon spectrum", "method": {"name": "harmonic phonons by finite displacements in r²SCAN", "program": "The DFT code for the forces and phonopy 4.13 for the interpolation, with our own scripts for the force constants and sums", "known_error": "In our tests of r²SCAN on insulators without moments, the highest optical frequency at Γ, without any longitudinal shift, was typically 1.3% from the measured one (91 crystals) and the entropy at 298 K 1.2% (62), with nine in ten within about 6 and 4%, but one soft polar mode was 30% too low."}, "notes": ["The force constants are from frozen waves at 8 distinct wavevectors, on a superlattice that is at least 9 Å across.", "The LO–TO splitting is from Born charges and ε∞ found by perturbation theory with r²SCAN.", "The optical frequencies at Γ are without the shift of the longitudinal modes.", "On a superlattice under 10 Å across the displacements may be off by 5% or more, since it has few of the long waves on which they rest.", "The sums over the modes are given whether or not the crystal survives to each temperature, and leave out anharmonicity and thermal expansion.", "An instability between the calculated wavevectors could be missed, as could a weak one to a uniform strain.", "The Debye temperature is that of a Debye spectrum with the same mean frequency, and can lie far from the usual one, which rests on the sound waves.", "The dispersion's lines are in the reciprocal axes of the conventional cell, and run from Γ up to the wave that doubles the primitive cell. A point with * is interpolated, which is least sure for the lowest branches, and can make a real mode imaginary. At ζ = 0 the longitudinal modes have their shift for that direction. On a superlattice under 10 Å across, a low mode with * can be off by half or more, as one was in our test of HfVGe.", "Wavevectors q are in the reciprocal axes of the conventional cell.", "The remaining notes are on the crystal's structure and ground state.", "The gap in r²SCAN is typically 20 to 30% too narrow, by our tests."], "values": {"has_imaginary_modes": false, "highest_frequency_cm-1": 1181, "optical_frequencies_at_gamma_cm-1": [52, 101, 105, 159, 166, 181, 193, 202, 226, 228, 244, 250, 255, 259, 259, 269, 271, 278, 287, 288, 292, 298, 308, 323, 337, 340, 346, 354, 392, 400, 408, 410, 417, 423, 426, 440, 444, 444, 458, 469, 487, 496, 514, 521, 523, 531, 534, 536, 541, 546, 547, 559, 559, 603, 605, 606, 608, 673, 674, 682, 708, 781, 784, 839, 841, 956, 963, 966, 978, 982, 1000, 1004, 1015, 1019, 1020, 1041, 1054, 1057, 1111, 1119, 1177], "highest_longitudinal_frequency_at_gamma_cm-1": 1181, "frequencies_at_zone_boundary_cm-1": {"q = (0, 1/2, 0)": [77, 77, 95, 95, 105, 105, 142, 142, 168, 168, 186, 186, 243, 243, 254, 254, 260, 260, 273, 273, 287, 287, 298, 298, 315, 315, 316, 316, 355, 355, 375, 375, 414, 414, 417, 417, 425, 425, 439, 439, 449, 449, 486, 486, 507, 507, 517, 517, 534, 534, 541, 541, 551, 551, 563, 563, 605, 605, 607, 607, 678, 678, 703, 703, 783, 783, 841, 841, 960, 960, 980, 980, 1002, 1002, 1013, 1013, 1022, 1022, 1057, 1057, 1104, 1104, 1167, 1167], "q = (0, 0, 1/2)": [79, 79, 95, 95, 112, 112, 139, 139, 161, 161, 200, 200, 242, 242, 251, 251, 258, 258, 274, 274, 282, 282, 294, 294, 309, 309, 320, 320, 361, 361, 391, 391, 409, 409, 417, 417, 431, 431, 433, 433, 449, 449, 486, 486, 507, 507, 516, 516, 537, 537, 541, 541, 547, 547, 566, 566, 605, 605, 606, 606, 673, 673, 702, 702, 783, 783, 841, 841, 961, 961, 980, 980, 1007, 1007, 1009, 1009, 1040, 1040, 1049, 1049, 1098, 1098, 1167, 1167], "q = (0, 1/2, 1/2)": [85, 85, 86, 86, 111, 111, 154, 154, 176, 176, 180, 180, 243, 243, 247, 247, 267, 267, 270, 270, 287, 287, 290, 290, 300, 300, 327, 327, 355, 355, 373, 373, 412, 412, 414, 414, 427, 427, 445, 445, 457, 457, 478, 478, 508, 508, 522, 522, 526, 526, 538, 538, 548, 548, 560, 560, 606, 606, 606, 606, 686, 686, 695, 695, 783, 783, 840, 840, 962, 962, 979, 979, 1007, 1007, 1011, 1011, 1036, 1036, 1049, 1049, 1115, 1115, 1157, 1157], "q = (1/2, 1/2, 1/2)": [125, 125, 125, 125, 171, 171, 171, 171, 204, 204, 204, 204, 250, 250, 250, 250, 275, 275, 275, 275, 290, 290, 290, 290, 319, 319, 319, 319, 366, 366, 366, 366, 395, 395, 395, 395, 433, 433, 433, 433, 464, 464, 464, 464, 499, 499, 499, 499, 533, 533, 533, 533, 571, 571, 571, 571, 589, 589, 589, 589, 692, 692, 692, 692, 824, 824, 824, 824, 967, 967, 967, 967, 987, 987, 987, 987, 1034, 1034, 1034, 1034, 1158, 1158, 1158, 1158], "q = (1/2, 0, 1/2)": [129, 129, 148, 148, 158, 158, 178, 178, 195, 195, 213, 213, 237, 237, 241, 241, 271, 271, 278, 278, 287, 287, 290, 290, 323, 323, 327, 327, 359, 359, 369, 369, 393, 393, 406, 406, 426, 426, 443, 443, 459, 459, 462, 462, 500, 500, 501, 501, 519, 519, 550, 550, 565, 565, 572, 572, 586, 586, 590, 590, 686, 686, 695, 695, 823, 823, 825, 825, 957, 957, 972, 972, 980, 980, 1008, 1008, 1027, 1027, 1035, 1035, 1157, 1157, 1158, 1158], "q = (1/2, 1/2, 0)": [130, 130, 142, 142, 166, 166, 178, 178, 191, 191, 218, 218, 233, 233, 246, 246, 271, 271, 274, 274, 289, 289, 291, 291, 318, 318, 328, 328, 357, 357, 369, 369, 397, 397, 412, 412, 433, 433, 436, 436, 452, 452, 457, 457, 496, 496, 511, 511, 530, 530, 534, 534, 570, 570, 572, 572, 585, 585, 589, 589, 691, 691, 691, 691, 821, 821, 826, 826, 962, 962, 976, 976, 981, 981, 997, 997, 1026, 1026, 1035, 1035, 1154, 1154, 1162, 1162], "q = (1/2, 0, 0)": [133, 133, 154, 154, 167, 167, 177, 177, 193, 193, 216, 216, 231, 231, 239, 239, 260, 260, 275, 275, 284, 284, 308, 308, 317, 317, 329, 329, 353, 353, 377, 377, 389, 389, 409, 409, 427, 427, 441, 441, 446, 446, 482, 482, 500, 500, 507, 507, 521, 521, 535, 535, 565, 565, 573, 573, 586, 586, 593, 593, 683, 683, 696, 696, 817, 817, 830, 830, 954, 954, 972, 972, 990, 990, 1007, 1007, 1024, 1024, 1034, 1034, 1154, 1154, 1159, 1159]}, "dispersion_cm-1": {"(ζ, 0, 0)": {"ζ = 0": [0, 0, 0, 52, 101, 105, 159, 166, 181, 193, 202, 226, 228, 244, 250, 255, 259, 259, 269, 271, 278, 287, 288, 292, 308, 323, 336, 337, 346, 354, 367, 392, 400, 409, 410, 423, 426, 440, 444, 444, 458, 469, 478, 487, 496, 517, 521, 523, 531, 536, 537, 546, 547, 547, 559, 559, 603, 605, 606, 608, 673, 674, 682, 715, 781, 790, 839, 841, 956, 963, 966, 982, 997, 1004, 1015, 1019, 1020, 1030, 1041, 1057, 1111, 1119, 1151, 1181], "ζ = 1/4*": [87, 93, 104, 129, 145, 159, 165, 168, 182, 206, 209, 214, 220, 235, 243, 246, 254, 265, 274, 280, 283, 284, 289, 297, 301, 310, 327, 347, 347, 364, 380, 391, 393, 403, 409, 418, 427, 429, 435, 442, 460, 462, 464, 487, 501, 502, 513, 514, 520, 528, 532, 539, 553, 559, 575, 581, 589, 591, 596, 601, 675, 686, 686, 708, 800, 801, 831, 845, 948, 958, 968, 977, 989, 1004, 1013, 1015, 1028, 1029, 1035, 1048, 1129, 1138, 1154, 1169], "ζ = 1/2": [133, 133, 154, 154, 167, 167, 177, 177, 193, 193, 216, 216, 231, 231, 239, 239, 260, 260, 275, 275, 284, 284, 308, 308, 317, 317, 329, 329, 353, 353, 377, 377, 389, 389, 409, 409, 427, 427, 441, 441, 446, 446, 482, 482, 500, 500, 507, 507, 521, 521, 535, 535, 565, 565, 573, 573, 586, 586, 593, 593, 683, 683, 696, 696, 817, 817, 830, 830, 954, 954, 972, 972, 990, 990, 1007, 1007, 1024, 1024, 1034, 1034, 1154, 1154, 1159, 1159]}, "(0, ζ, 0)": {"ζ = 0": [0, 0, 0, 52, 101, 105, 159, 166, 183, 193, 202, 226, 228, 244, 250, 255, 259, 266, 269, 271, 278, 287, 288, 298, 308, 308, 323, 337, 340, 346, 354, 400, 408, 410, 417, 418, 423, 426, 440, 444, 444, 458, 487, 493, 496, 514, 521, 527, 531, 534, 541, 543, 546, 547, 559, 571, 603, 605, 606, 609, 674, 682, 697, 708, 781, 784, 839, 843, 956, 963, 978, 982, 1000, 1002, 1015, 1017, 1019, 1020, 1054, 1057, 1085, 1119, 1157, 1177], "ζ = 1/4*": [49, 52, 54, 76, 104, 109, 143, 161, 180, 186, 187, 206, 235, 243, 244, 258, 261, 266, 274, 275, 278, 289, 296, 298, 304, 310, 321, 327, 350, 351, 361, 392, 411, 413, 413, 417, 423, 432, 435, 442, 446, 455, 486, 489, 500, 514, 520, 522, 528, 537, 541, 542, 547, 550, 560, 568, 604, 605, 607, 608, 675, 681, 699, 706, 781, 784, 840, 843, 958, 962, 978, 981, 1001, 1002, 1014, 1016, 1020, 1022, 1055, 1057, 1091, 1115, 1160, 1174], "ζ = 1/2": [77, 77, 95, 95, 105, 105, 142, 142, 168, 168, 186, 186, 243, 243, 254, 254, 260, 260, 273, 273, 287, 287, 298, 298, 315, 315, 316, 316, 355, 355, 375, 375, 414, 414, 417, 417, 425, 425, 439, 439, 449, 449, 486, 486, 507, 507, 517, 517, 534, 534, 541, 541, 551, 551, 563, 563, 605, 605, 607, 607, 678, 678, 703, 703, 783, 783, 841, 841, 960, 960, 980, 980, 1002, 1002, 1013, 1013, 1022, 1022, 1057, 1057, 1104, 1104, 1167, 1167]}, "(0, 0, ζ)": {"ζ = 0": [0, 0, 0, 52, 101, 105, 159, 166, 181, 193, 202, 226, 228, 244, 252, 255, 259, 259, 271, 278, 278, 287, 288, 292, 298, 312, 323, 338, 340, 346, 392, 397, 400, 408, 413, 417, 423, 426, 440, 444, 446, 469, 484, 487, 496, 514, 521, 523, 531, 534, 536, 541, 546, 547, 559, 581, 605, 605, 606, 608, 673, 674, 695, 708, 781, 784, 841, 843, 956, 966, 978, 982, 1000, 1004, 1013, 1015, 1020, 1041, 1054, 1057, 1084, 1111, 1155, 1177], "ζ = 1/4*": [47, 49, 70, 76, 103, 108, 136, 169, 175, 185, 191, 214, 234, 244, 246, 254, 258, 261, 274, 276, 280, 286, 292, 297, 304, 306, 318, 329, 349, 359, 391, 394, 398, 414, 417, 419, 420, 428, 438, 440, 446, 460, 483, 488, 500, 513, 518, 520, 533, 536, 538, 543, 545, 547, 560, 576, 605, 605, 606, 608, 673, 674, 697, 706, 781, 784, 841, 842, 958, 964, 979, 982, 1002, 1006, 1011, 1012, 1029, 1042, 1052, 1054, 1088, 1108, 1159, 1174], "ζ = 1/2": [79, 79, 95, 95, 112, 112, 139, 139, 161, 161, 200, 200, 242, 242, 251, 251, 258, 258, 274, 274, 282, 282, 294, 294, 309, 309, 320, 320, 361, 361, 391, 391, 409, 409, 417, 417, 431, 431, 433, 433, 449, 449, 486, 486, 507, 507, 516, 516, 537, 537, 541, 541, 547, 547, 566, 566, 605, 605, 606, 606, 673, 673, 702, 702, 783, 783, 841, 841, 961, 961, 980, 980, 1007, 1007, 1009, 1009, 1040, 1040, 1049, 1049, 1098, 1098, 1167, 1167]}}, "density_of_states": {"bin_width_cm-1": 100, "percent_of_modes": [2, 11, 15, 12, 14, 17, 6, 2, 4, 7, 7, 5]}, "mean_frequency_cm-1": 529, "mean_frequency_by_element_cm-1": {"As": 321, "P": 645, "O": 547}, "debye_temperature_of_the_mean_frequency_K": 1015, "widest_gap_cm-1": 103, "branch_groups": [{"branches": 60, "range_cm-1": [0, 609], "kinetic_energy_percent": {"O": 70, "As": 19, "P": 11}}, {"branches": 4, "range_cm-1": [673, 715], "kinetic_energy_percent": {"O": 74, "P": 20}}, {"branches": 4, "range_cm-1": [781, 845], "kinetic_energy_percent": {"O": 92}}, {"branches": 12, "range_cm-1": [948, 1057], "kinetic_energy_percent": {"O": 73, "P": 26}}, {"branches": 4, "range_cm-1": [1084, 1181], "kinetic_energy_percent": {"O": 67, "P": 32}}], "zero_point_energy_meV_per_atom": 98.4, "vibrational_free_energy_meV_per_atom": {"50 K": 98, "100 K": 98, "200 K": 93, "298 K": 83, "600 K": 22, "1000 K": -110}, "vibrational_entropy_J_per_K_mol_atoms": {"50 K": 0.4, "100 K": 2.2, "200 K": 7.4, "298 K": 12.6, "600 K": 25.6, "1000 K": 37.1}, "isochoric_heat_capacity_J_per_K_mol_atoms": {"50 K": 1.1, "100 K": 4.4, "200 K": 11.0, "298 K": 15.3, "600 K": 21.3, "1000 K": 23.5}, "isochoric_specific_heat_at_298_K_J_per_g_K": 0.577, "mean_on_site_force_constant_N_per_m": {"As": 591, "P": 971, "O": 364}, "rms_displacement_along_one_axis_at_298_K_Å": {"As": 0.054, "P": 0.057, "O": 0.077}, "rms_displacement_along_one_axis_at_0_K_Å": {"As": 0.031, "P": 0.037, "O": 0.053}, "rms_displacement_by_axis_at_298_K_Å": {"As": {"a": 0.05, "b": 0.057, "c": 0.055}, "P": {"a": 0.054, "b": 0.06, "c": 0.059}, "O": {"a": 0.079, "b": 0.073, "c": 0.079}}}, "structure": {"cell": {"a": 4.548, "b": 8.183, "c": 8.471}, "sites": [["As", "4a", 0.1231, 0.1499, 0.4019], ["P", "4a", 0.1123, 0.5343, 0.7826], ["O", "4a", 0.0433, 0.5038, 0.9594], ["O", "4a", 0.0885, 0.8199, 0.0396], ["O", "4a", 0.1566, 0.596, 0.2464], ["O", "4a", 0.1631, 0.0208, 0.8221], ["O", "4a", 0.2132, 0.7121, 0.7521]], "relaxed_in": "r²SCAN", "starting_structure": "a measured one from the Crystallography Open Database"}, "ground_state": {"method": "r²SCAN", "program": "dft", "energy_above_hull_meV_per_atom": 0, "magnetic_order": "none"}, "notes_on_the_results": {"notes": ["The zone's boundary is listed only where a wave doubles the cell. The softest mode there has 67% of its kinetic energy on O, 18% on As and 15% on P. O moves furthest.", "The remaining notes are on the crystal's structure and ground state.", "An estimate puts this formula's other structure higher. It rests on a stored DFT result in the DFT code's r²SCAN+rVV10, shifted by a fit to the scale of the DFT code's r²SCAN. Only the shift depends on a structure that a learned potential relaxed."]}, "run_times": {"this_property": ["r²SCAN single point (28 atoms, 64 k-points): 21 s on 4 vCPUs (AMD EPYC).", "r²SCAN single point, 190 runs: from 11 s (28 atoms, 64 k-points) to 96 s (56 atoms, 32 k-points) on 16 vCPUs, summing to 2.0 h.", "r²SCAN DFPT permittivity and Born charges with their ground state (28 atoms, 45 k-points, 96-point k-mesh for the field's response in a reduced basis): 2.9 min on 16 vCPUs (Intel Xeon).", "phonopy, phonon spectrum and thermal properties from given force constants (28 atoms): 6 s on 4 vCPUs (AMD EPYC).", "phonopy, phonon density of states from given force constants (28 atoms): 3 s on 4 vCPUs (AMD EPYC).", "phonopy, phonon dispersion from given force constants (28 atoms): 2 s on 4 vCPUs (AMD EPYC).", "Together these used 33 vCPU-hours."]}}